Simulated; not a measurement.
{"formula": "GeS", "space_group": "P2_1/m", "property": "refractive index and optical absorption", "method": {"name": "r²SCAN+rVV10 by independent particles, moved to HSE06's gap, without excitons, local fields, phonons or spin–orbit coupling", "program": "dft", "known_error": "In our tests on 54 crystals with direct gaps over 1.2 eV, it missed the refractive index measured below the gap by 3% on average, while Abbe numbers were about a quarter too high, and absorption near the edge was often only half the measured."}, "notes": ["Local fields would lower the index and the absorption most for light polarised perpendicular to its chains.", "Coordinates of k are in the reciprocal axes of the conventional cell."], "caution": "The crystal's structure or ground state is in some doubt; see the notes after the results.", "values": {"refractive_index_at_long_wavelengths": 3.64, "electronic_permittivity": 13.5, "refractive_index_at_589_nm": 4.38, "refractive_index_at_589_nm_by_polarisation": {"at 8° from c": 3.31, "nearly perpendicular to the bc plane": 3.92, "along b": 5.86}, "birefringence_at_long_wavelengths": 1.112, "birefringence_at_589_nm": 2.555, "abbe_number": null, "onset_of_direct_absorption_at_1_per_μm_eV": 0.83, "onset_above_band_gap_eV": 0.37, "onset_of_direct_absorption_at_10_per_μm_eV": 1.84, "direct_absorption_at_589_nm_per_μm": 30, "efficiency_of_an_ideal_solar_cell_0.5_μm_thick_by_direct_absorption_percent": 9.8}, "measured": ["Measured on GeS (Pnma): electronic permittivity 14.8 (along c).", "Measured on GeS (Pnma): refractive index 3.267 (at 589 nm).", "Measured on GeS (Pnma): refractive index 3.48 (at 589 nm)."], "structure": {"cell": {"a": 4.495, "b": 3.636, "c": 5.639, "beta": 110.66}, "sites": [["Ge", "2e", 0.2421, 0.25, 0.389], ["S", "2e", 0.1326, 0.25, 0.7771]], "relaxed_in": "r²SCAN+rVV10", "starting_structure": "a calculated one from the Alexandria database"}, "ground_state": {"method": "r²SCAN+rVV10", "program": "dft", "energy_above_hull_meV_per_atom": 50, "magnetic_order": "none"}, "notes_on_the_results": {"notes": ["Every transition is moved up by 0.28 eV, which makes the least direct gap 0.82 eV, as in HSE06. The band gap in HSE06 is 0.46 eV, and without phonons nothing is absorbed between the two.", "The transition across r²SCAN+rVV10's least direct gap, at a point near k = (0.43, 0, 0.23), is allowed: its Kane energy 2|p|²/m is 1.81 eV, as a mean over polarisations.", "Some polarisation reaches 1 per μm at 0.82 eV, and at 1.32 eV all of them do, a spread of 0.51 eV. The first polarisation lies nearly perpendicular to the bc plane and the last nearly perpendicular to the ab plane, 81° apart.", "Up to 8 eV, the mean ε₂, smoothed, has peaks of 15 at 2.2 eV and 18 at 4.4 eV.", "Light of 589 nm lies above the direct gap, so the index there is the real part of a complex one, which we haven't tested and which can change fast with the wavelength. The mean index doesn't rise from 656 nm to 486, where it is 4.39 and 3.49, so it has no Abbe number.", "The mean indices, the absorption, its onsets and the efficiency are from n and k averaged over the three principal polarisations, whose permittivities are the eigenvalues of the complex tensor. The electronic permittivity is the mean of those eigenvalues in the static limit, and so needn't be the mean index squared. At 589 nm the three polarisations have indices of 3.34, 3.93 and 5.86, and coefficients 4πk/λ of 2.1, 31 and 56 per μm. The principal polarisations aren't all linear here, so their indices differ from those of linear ones, which give the birefringence. The onsets that are given for single polarisations are for linear ones, which needn't be these. Where the polarisations differ much, a real film or powder can be far from their mean, depending on its grains' size and orientation.", "Sunlight (AM1.5G) offers 66.8 mA/cm² above the band gap of 0.46 eV, of which a film 500 nm thick on a mirror, with no reflection at its front, absorbs 52.4 by direct transitions. With only the radiative loss of a perfect absorber with that gap, a film's efficiency would be 9.8%.", "The onsets share the error of HSE06's gap. In our tests on 27 semiconductors to which it gave under 1 eV, HSE06 missed the measured gap by 0.2 eV on average.", "The remaining notes are on the crystal's structure and ground state.", "Another structure of this formula, a measured one (COD 2107064) in space group Pnma, whose strongest bonds, judged by their lengths, form layers, lies 30 meV per atom below the crystal.", "In r²SCAN+rVV10, a gap as narrow as this crystal's is often half the real one, or less."]}, "run_times": {"this_property": ["HSE06 single point with band energies, 3 runs (4 atoms, 180 k-points): from 8 s (bands at 5 k-points) to 15 s (bands at 9 k-points) on 16 vCPUs (AMD EPYC), summing to 31 s.", "r²SCAN+rVV10 single point with independent-particle optics, 2 runs (4 atoms, 360 k-points): 9 s (1 k-point for the optics, 7 empty bands) and 5.2 min (18 empty bands) on 4 vCPUs (AMD EPYC).", "Together these used 30 vCPU-minutes."]}}